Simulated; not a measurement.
{"formula": "CsTlSiF6", "space_group": "P312", "property": "effective masses", "method": {"name": "r²SCAN without spin–orbit coupling or phonons, as the bare bands' conductivity masses, averaged over each edge's carriers at 300 K", "program": "The DFT code and BoltzTraP2 26.3.1"}, "notes": ["A carrier's mass is the harmonic mean over directions.", "The distance to the next band is the least at one k-point, among the states within 0.1 eV of the edge.", "Spin–orbit coupling on its heavy atoms can change the masses markedly.", "Coordinates of k are in the reciprocal axes of the conventional cell.", "The remaining notes are on the crystal's structure and ground state.", "Without spin–orbit coupling, the gap in r²SCAN of a halide of Tl or Pb is typically about 10% too narrow.", "With spin–orbit coupling a gap in r²SCAN is usually too narrow, so it needn't be nearer the real one than the gap without."], "caution": "Some of these results are doubtful; see the notes after them.", "structure": {"cell": {"a": 6.299, "c": 5.408}, "sites": [["Cs", "1a", 0, 0, 0], ["Tl", "1d", "1/3", "2/3", 0.5], ["Si", "1f", "2/3", "1/3", 0.5], ["F", "6l", 0.4452, 0.1134, 0.6812]], "relaxed_in": "r²SCAN", "starting_structure": "a calculated one from the Alexandria database"}, "values": {"electron_mass_mₑ": 1.1, "electron_masses_by_direction_mₑ": {"in the ab plane": 2.4, "along c": 0.54}, "electron_density_of_states_mass_mₑ": 1.4, "effective_density_of_conduction_states_at_300_K_per_cm3": 4e+19, "conduction_bottom_at": "A", "distance_to_the_next_conduction_band_eV": 2.27, "hole_mass_mₑ": 5.7, "hole_masses_by_direction_mₑ": {"in the ab plane": 4.2, "along c": 21}, "hole_density_of_states_mass_mₑ": 9.1, "effective_density_of_valence_states_at_300_K_per_cm3": 6.8e+20, "valence_top_at": "near k = (0.34, 0.33, 0.49)", "distance_to_the_next_valence_band_eV": 1.03}, "ground_state": {"method": "r²SCAN", "program": "dft", "energy_above_hull_meV_per_atom": 65, "magnetic_order": "none"}, "notes_on_the_results": {"on_the_method": {"known_error": "We have no test on bands as narrow as its holes', whose masses depend strongly on the functional, and whose real carriers often hop as small polarons."}}, "run_times": {"this_property": ["r²SCAN single point with band energies, 3 runs (9 atoms, 80 k-points): from 6 s (bands at 1 k-point) to 15 s (bands at 97 k-points) on 4 vCPUs (Intel Xeon), summing to 35 s.", "r²SCAN single point with band energies, 3 runs (9 atoms, 80 k-points): from 13 s (bands at 247 k-points) to 20 s (bands at 320 k-points) on 16 vCPUs (Intel Xeon), summing to 46 s.", "BoltzTraP2, band interpolation and Boltzmann transport (9 atoms, 2 bands, 348 irreducible k-points): 4 s on 4 vCPUs (Intel Xeon).", "Together these used 15 vCPU-minutes."]}}